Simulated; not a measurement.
{"formula": "Zn2SnSiN4", "space_group": "I-4", "property": "Pockels effect", "method": {"name": "r²SCAN perturbation theory for χ⁽²⁾, the Raman tensors, the Born charges and the vibrations at Γ, in a clamped cell at 0 K and at low optical frequency", "program": "The DFT code for χ⁽²⁾, the Raman tensors and the refractive indices for the vibrations, the Born charges and the clamped permittivity for the crystal's structure, with our own scripts for combining those by Veithen, Gonze and Ghosez's formula", "known_error": "In our tests on ten bulk crystals with gaps over 1.5 eV in r²SCAN, a main entry was typically 16% from the measured one and 0.6 to 1.3 times it, but three or four times off against films of AlN and GaN, and other entries were rougher."}, "notes": ["r is in Voigt's notation, with x, y and z along a, b and c. Symmetry gives the entries that aren't listed, and all change sign in the inverted crystal.", "Each largest value is over all polarisations of the light and directions of the field. The field's sense, which isn't given, is the one that makes r positive, and its parts' signs follow that.", "A field E changes the refractive index n by −n³rE/2.", "The values leave out spin–orbit coupling.", "The remaining notes are on the crystal's structure and ground state.", "The gap in r²SCAN is typically 20 to 30% too narrow, by our tests."], "values": {"largest_r_pm_per_V": 0.79, "largest_n3r_pm_per_V": 10.7, "largest_n3r_over_the_permittivity_along_the_field_pm_per_V": 1.01, "of_the_largest_r": {"light_polarised": "at θ = 51° from z and φ = 3° from x", "field": "at θ = 63° from z and φ = 7° from x", "electrons_part_pm_per_V": 0.75, "ions_part_pm_per_V": 0.04, "clamped_permittivity_along_the_field": 10.6, "vibrations_that_give_most": [{"frequency_cm-1": 782, "part_pm_per_V": -0.13, "kinetic_energy": "74% on N and 26% on Si"}, {"frequency_cm-1": 331, "part_pm_per_V": 0.12, "kinetic_energy": "39% on N, 34% on Si and 19% on Zn"}, {"frequency_cm-1": 608, "part_pm_per_V": 0.05, "kinetic_energy": "76% on N and 19% on Si"}]}, "r_pm_per_V": {"r51": 0.7, "r13": 0.59, "r41": 0.13, "r63": 0.07}, "electrons_parts_pm_per_V": {"r51": 0.59, "r13": 0.6, "r41": 0.41, "r63": 0.41}, "ions_parts_pm_per_V": {"r51": 0.11, "r13": -0.01, "r41": -0.27, "r63": -0.34}, "refractive_indices_for_light_polarised": {"across c": 2.383, "along c": 2.392}}, "structure": {"cell": {"a": 4.589, "c": 8.936}, "sites": [["Zn", "2a", 0, 0, 0], ["Zn", "2c", 0, 0.5, 0.25], ["Sn", "2b", 0, 0, 0.5], ["Si", "2d", 0, 0.5, 0.75], ["N", "8g", 0.2197, 0.2762, 0.8626]], "relaxed_in": "r²SCAN", "starting_structure": "a calculated one from the Open Quantum Materials Database"}, "ground_state": {"method": "r²SCAN", "program": "dft", "energy_above_hull_meV_per_atom": 26, "magnetic_order": "none"}, "notes_on_the_results": {"notes": ["The electrons' response keeps r²SCAN's own gap, which is about 1.9 eV on its k-mesh, though a mesh can miss the band edges. The cell is clamped, as above its acoustic resonances, so the part that a piezoelectric strain adds is left out.", "The product n³r is largest for about the same light and field as r.", "The ratio of n³r to the clamped permittivity along the field is largest for about the same light and field as r.", "The structure was relaxed with older ones. The vibrations and the Born charges have the older ones too."]}, "run_times": {"this_property": ["r²SCAN DFPT Γ-point phonons, permittivity and Born charges with their ground state (8 atoms, 144 k-points, further k-points of its own for the field's response): 20 s on 16 vCPUs (AMD EPYC).", "r²SCAN DFPT Raman tensors and χ⁽²⁾ with their ground state (8 atoms, 5×5×5 k-mesh, further k-points of its own for the field's response): 1.9 min on 16 vCPUs (Intel Xeon).", "Together these used 36 vCPU-minutes."]}}